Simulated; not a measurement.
{"formula": "CsCaPO4", "space_group": "P2_1/m", "property": "band gap", "method": {"name": "HSE06, without phonons or spin–orbit coupling, but for the values that name the coupling", "program": "dft"}, "structure": {"cell": {"a": 5.59, "b": 5.738, "c": 7.899, "beta": 108.23}, "sites": [["Cs", "2e", 0.1991, 0.25, 0.4306], ["Ca", "2e", 0.2775, 0.25, 0.9626], ["P", "2e", 0.7262, 0.25, 0.8465], ["O", "2e", 0.8873, 0.25, 0.72], ["O", "2e", 0.9045, 0.25, 0.0404], ["O", "4f", 0.45, 0.5347, 0.1814]], "relaxed_in": "r²SCAN", "starting_structure": "a calculated one from the Alexandria database"}, "values": {"band_gap_eV": 6.66, "gap_type": "direct", "valence_top_at": "Γ", "conduction_bottom_at": "Γ", "least_direct_gap_eV": 6.66, "band_gap_with_spin_orbit_eV": 6.67}, "ground_state": {"method": "r²SCAN", "program": "dft", "energy_above_hull_meV_per_atom": 0, "band_gap_eV": 5.7, "magnetic_order": "none"}, "notes_on_the_results": {"notes": ["The gap with spin–orbit coupling is HSE06's, plus the 0.01 eV that the coupling adds to the gap in r²SCAN on this structure."], "on_the_method": {"known_error": "In our tests on 19 crystals other than halides to which it gave over 6 eV, HSE06 missed the measured gap, mostly an edge of absorption, by 0.65 eV on average, and was usually too narrow."}}, "run_times": {"this_property": ["HSE06 single point with band energies (14 atoms, 24 k-points, bands at 5 k-points): 16 s on 16 vCPUs (AMD EPYC).", "r²SCAN+SOC single point with band energies (14 atoms, 36 k-points, with a search for the band edges over many further k-points): 15 s on 16 vCPUs (Intel Xeon).", "Together these used 8.3 vCPU-minutes.", "Of these, the runs added for a study of the band edges with spin–orbit coupling (methods run: r²SCAN+SOC) used 4.0 vCPU-minutes.", "A calculation may also rest on runs that weren't added for it."]}}